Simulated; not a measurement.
{"formula": "K3NpO2F5", "space_group": "I4_1/amd", "property": "effective masses", "method": {"name": "r²SCAN without spin–orbit coupling or phonons, as the bare bands' conductivity masses, averaged over each edge's carriers at 300 K", "program": "The DFT code and BoltzTraP2 26.3.1"}, "notes": ["A carrier's mass is the harmonic mean over directions.", "The distance to the next band is the least at one k-point, among the states within 0.1 eV of the edge.", "A density-of-states mass is that of one band with both spins which would hold as many carriers.", "The moments are held in their order, which a real crystal may have lost at 300 K. Another order, even of nearly the same energy, can halve or double a heavy mass.", "Values are capped at 50 mₑ. A heavier mass is only rough, and the interpolation's noise can make it far too light.", "In reality an actinide's 5f bands are much changed by spin–orbit coupling and by correlation, which are left out, so the figures for any edge that is made of them are only a rough guide.", "Coordinates of k are in the reciprocal axes of the conventional cell.", "The remaining notes are on the crystal's structure and ground state.", "A partly filled 5f shell has several states in r²SCAN, and a calculation can end in one that is up to 0.1 eV per atom above the lowest, with another gap and another ranking of the magnetic orders.", "The ground state's moments on neptunium are the spins alone, without the orbital moments that spin–orbit coupling brings. The real moments on neptunium, and their order, may be quite different, or they may vanish.", "r²SCAN puts the filled 5f levels of neptunium too high and the empty ones too low, so the real gap may be much wider than r²SCAN's, as it was by 1.5 to 2 eV in our tests of three dioxides.", "With spin–orbit coupling a gap in r²SCAN is usually too narrow, so it needn't be nearer the real one than the gap without.", "r²SCAN can choose the wrong magnetic order, or give one to a crystal that really has none."], "caution": "Some of these results are doubtful; see the notes after them.", "structure": {"origin_choice": 2, "cell": {"a": 9.171, "c": 18.069}, "sites": [["K", "4a", 0, 0.75, 0.125], ["K", "4b", 0, 0.25, 0.375], ["K", "16f", 0.2067, 0, 0], ["Np", "8e", 0, 0.25, 0.1475], ["O", "16h", 0, 0.0542, 0.6014], ["F", "8e", 0, 0.25, 0.0196], ["F", "16h", 0, 0.0184, 0.1032], ["F", "16h", 0, 0.1023, 0.2458]], "relaxed_in": "r²SCAN", "starting_structure": "a calculated one from the Materials Project"}, "values": {"electron_mass_mₑ": "over 50", "electron_masses_by_direction_mₑ": {"in the ab plane": "over 50", "along c": "over 50"}, "electron_density_of_states_mass_mₑ": 29, "effective_density_of_conduction_states_at_300_K_per_cm3": 3.9e+21, "conduction_bottom_at": "zone-boundary point k = (0, 0, 1)", "distance_to_the_next_conduction_band_of_its_spin_eV": 0.0, "distance_to_the_conduction_bottom_of_the_other_spin_eV": 0.18, "hole_mass_mₑ": "over 50", "hole_masses_by_direction_mₑ": {"in the ab plane": "over 50", "along c": "over 50"}, "hole_density_of_states_mass_mₑ": 32, "effective_density_of_valence_states_at_300_K_per_cm3": 4.5e+21, "valence_top_at": "zone-boundary point k = (0.5, 0.5, 0.5)", "distance_to_the_next_valence_band_of_its_spin_eV": 0.0, "distance_to_the_valence_top_of_the_other_spin_eV": 1.2}, "ground_state": {"method": "r²SCAN", "program": "dft", "energy_above_hull_meV_per_atom": 0, "magnetic_order": "ferromagnetic", "kind_of_order_is_decided_in_this_method": false}, "notes_on_the_results": {"notes": ["Electrons, whose edge lies at the zone-boundary point k = (0, 0, 1): 340 mₑ in the ab plane and 530 along c, with a harmonic mean of 390. Their density-of-states mass, that of one band with both spins which would hold as many carriers as all their valleys do, is 28.8 mₑ. Two bands of one spin meet at the edge, to within 5 meV. The other spin's edge lies about 0.18 eV higher.", "The valence band comes within 0.02 eV of its top at the zone-boundary point k = (0, 0, 1) too.", "Holes, whose edge lies at the zone-boundary point k = (0.5, 0.5, 0.5): 3100 mₑ in the ab plane and 30000 along c, with a harmonic mean of 4400. Their band comes within 0.02 eV of that edge at the zone-boundary point k = (0, 0, 1), where the gap counts as direct. Their density-of-states mass, that of one band with both spins which would hold as many carriers as all their valleys do, is 31.7 mₑ. Two bands of one spin meet at the edge, to within 5 meV. The other spin's edge lies about 1.20 eV lower.", "The gap of these bands, 1.42 eV, is well under HSE06's, 3.99, so their edges may be other states than the real ones, or have other shapes.", "A check of the slopes at some points suggests that the interpolation makes the electrons about 10% too heavy.", "A check of the slopes at some points suggests that the interpolation makes the holes about 9% too heavy.", "The remaining notes are on the crystal's structure and ground state.", "The magnetic order is undecided, since the lowest states are too close to rank with confidence.", "The ground state's band edges weren't searched for again with spin–orbit coupling, so its gap with that may be too wide."], "on_the_method": {"known_error": "We have no test on magnets or on bands as narrow as its electrons' and holes', whose masses depend strongly on the functional, and whose real carriers often hop as small polarons."}}, "run_times": {"this_property": ["r²SCAN single point with band energies, 7 runs (44 atoms, 64 k-points, spin-polarised): from 62 s (bands at 1 k-point) to 5.7 min (bands at 160 k-points) on 16 vCPUs (AMD EPYC), summing to 22 min.", "BoltzTraP2, band interpolation and Boltzmann transport (44 atoms, 20 bands, 12 irreducible k-points): 5 s on 4 vCPUs (AMD EPYC).", "Together these used 5.9 vCPU-hours."]}}